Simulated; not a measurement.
{"formula": "Tl(NH3)2Cl", "space_group": "C2/c", "property": "effective masses", "method": {"name": "r²SCAN+rVV10 without spin–orbit coupling or phonons, as the bare bands' conductivity masses, averaged over each edge's carriers at 300 K", "program": "The DFT code and BoltzTraP2 26.3.1", "known_error": "In our tests against HSE06 with spin–orbit coupling, r²SCAN's mean masses were 8% off for the electrons of 12 semiconductors and 13% off for the holes of nine, which were mostly too light."}, "notes": ["A carrier's mass is the harmonic mean over directions.", "The distance to the next band is the least at one k-point, among the states within 0.1 eV of the edge.", "Spin–orbit coupling on its heavy atoms can change the masses markedly.", "Coordinates of k are in the reciprocal axes of the conventional cell.", "The remaining notes are on the crystal's structure and ground state.", "Without spin–orbit coupling, the gap in r²SCAN+rVV10 of a halide of Tl or Pb is typically about 10% too narrow.", "With spin–orbit coupling a gap in r²SCAN+rVV10 is usually too narrow, so it needn't be nearer the real one than the gap without."], "values": {"electron_mass_mₑ": 1.7, "electron_masses_by_direction_mₑ": {"along b": 1.4, "along [10−1]": 1.6, "at 26° from [101]": 2.2}, "electron_density_of_states_mass_mₑ": 2.2, "effective_density_of_conduction_states_at_300_K_per_cm3": 8.4e+19, "conduction_bottom_at": "zone-boundary point k = (1, 0, 0)", "distance_to_the_next_conduction_band_eV": 0.47, "hole_mass_mₑ": 1.6, "hole_masses_by_direction_mₑ": {"along b": 1.0, "at 2° from [101]": 1.3, "at 25° from [10−1]": 6.7}, "hole_density_of_states_mass_mₑ": 2.5, "effective_density_of_valence_states_at_300_K_per_cm3": 9.9e+19, "valence_top_at": "zone-boundary point k = (1, 0, 0)", "distance_to_the_next_valence_band_eV": 0.24}, "structure": {"cell": {"a": 9.561, "b": 8.851, "c": 5.827, "beta": 84}, "sites": [["Tl", "4e", 0, 0.1604, 0.25], ["N", "8f", 0.1823, 0.3765, 0.1951], ["H", "8f", 0.134, 0.5233, 0.7388], ["H", "8f", 0.212, 0.3799, 0.0229], ["H", "8f", 0.2295, 0.1364, 0.7231], ["Cl", "4e", 0, 0.7111, 0.25]], "relaxed_in": "r²SCAN+rVV10", "starting_structure": "a calculated one from the Alexandria database"}, "ground_state": {"method": "r²SCAN+rVV10", "program": "dft", "energy_above_hull_meV_per_atom": 9, "magnetic_order": "none"}, "run_times": {"this_property": ["r²SCAN+rVV10 single point with band energies, 5 runs (20 atoms, 48 k-points): from 4 s (bands at 78 k-points) to 13 s (bands at 320 k-points) on 16 vCPUs, summing to 44 s.", "BoltzTraP2, band interpolation and Boltzmann transport (20 atoms, 4 bands, 586 irreducible k-points): 6 s on 4 vCPUs (AMD EPYC).", "Together these used 12 vCPU-minutes."]}}